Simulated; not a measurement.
{"formula": "CsGaSe3", "space_group": "P2_1/c", "property": "point defect", "of": {"defect": "I on Se's site", "site": ["Se", "4e", 0.5025, 0.6702, 0.6908]}, "method": {"name": "HSE06 supercell at one k-point, with the atoms held where r²SCAN+rVV10 left them after a search in PBEsol, and corrected for its size", "program": "VASP 6.6.1, with our DFT code for the band gap and the permittivities, and pydefect 0.10.1 for the correction"}, "notes": ["Charges from +1 to −1 were calculated, in a supercell of 60 atoms whose images lie 11.4 Å apart. There, at one mean-value k-point, away from Γ, VASP relaxed 14 defect structures with PBEsol, and then, with r²SCAN+rVV10, the best at each charge that the defect held. A relaxation stops, often at its first step in the second functional, once it is predicted to gain under 4 meV more in the first or 8 meV in the second, and that gain is counted. One that runs out of steps may have up to 50 meV left. The size correction (after Kumagai and Oba) uses a static permittivity of 6.8 to 10.6 by axis. Of three sites it is on the one that is lowest at a charge of +1, by 0.02 and 0.37 eV in PBEsol. Its other charges were started only there, and on another site its levels may differ.", "Only the nearest neighbours are listed, so longer bonds may be left out.", "The remaining notes are on the crystal's structure and ground state.", "The gap in r²SCAN+rVV10 is typically 20 to 30% too narrow, by our tests."], "caution": "Some of these results are doubtful; see the notes after them.", "structure": {"cell": {"a": 7.633, "b": 12.934, "c": 6.677, "beta": 105.87}, "sites": [["Cs", "4e", 0.2432, 0.0803, 0.2081], ["Ga", "4e", 0.321, 0.7268, 0.3588], ["Se", "4e", 0.0508, 0.6757, 0.8632], ["Se", "4e", 0.2112, 0.5747, 0.153], ["Se", "4e", 0.5025, 0.6702, 0.6908]], "relaxed_in": "r²SCAN+rVV10", "starting_structure": "a measured one from the Crystallography Open Database"}, "values": {"host_band_gap_eV": 2.73, "stable_charges": [1, -1], "transition_levels": [{"charges": "+1/-1", "above_valence_band_eV": 1.32, "below_conduction_band_eV": 1.41}]}, "ground_state": {"method": "r²SCAN+rVV10", "program": "our DFT code", "energy_above_hull_meV_per_atom": 5, "magnetic_order": "none"}, "notes_on_the_results": {"notes": ["VASP then ran HSE06 on three of the defect's structures and on the perfect cell, with the atoms held. Those are the states that were stable in r²SCAN or might become so, and the hybrid hasn't tested any other charge. The valence-band top is the perfect cell's highest level, moved by r²SCAN's step from its k-point to the true top, and the gap of 2.7 eV is HSE06's by our DFT code.", "As the Fermi level rises through the gap, the defect's charge goes from +1 to −1. (+1/−1) lies 1.32 eV above the valence-band top and 1.41 eV below the conduction-band bottom. It takes more than one electron at once (negative U), and there the charge 0 lies 0.16 eV higher.", "Counting from the valence-band top, the study from r²SCAN+rVV10's energies, in the same gap, has (+1/−1) at 1.23 eV.", "At a charge of +1, it has 2 Ga at 2.71 to 2.78 Å, where Se had 2 Ga at 2.40 Å. At a charge of −1, it has 1 Ga at 2.61 Å, where Se had 2 Ga at 2.40 Å (of which 1 Ga is now 4.02 Å away), and lies 0.6 Å off the site, and one Ga atom has moved 1.1 Å away from the defect's site.", "HSE06 often makes so wide a gap too narrow, by a few tenths of an eV or, in the widest, by over 2 eV, so levels may lie further from one edge or both than is given, and one just inside the true gap may be missed."], "on_the_method": {"known_error": "Twenty donors' levels were 0.13 eV from measured ones on average, but the eight deeper than 0.1 eV were 0.3 off and the worst 1.2."}}, "run_times": {"this_property": ["Our DFT code, r²SCAN single point (20 atoms, 20 k-points): 20 s on 4 vCPUs (AMD EPYC).", "Our DFT code, r²SCAN single point (20 atoms, 60 k-points): 9 s on 16 vCPUs (AMD EPYC).", "Our DFT code, r²SCAN single point with band energies, 4 runs (20 atoms): from 15 s (20 k-points, bands at 27 k-points) to 37 s (40 k-points, bands at 4 k-points) on 16 vCPUs, summing to 91 s.", "Our DFT code, HSE06 single point with band energies (20 atoms, 18 k-points, bands at 3 k-points): 3.3 min on 32 vCPUs (Intel Xeon).", "Our DFT code, r²SCAN DFPT Γ-point phonons, permittivity and Born charges with their ground state (20 atoms, 32 k-points, further k-points of its own for the field's response): 3.2 min on 16 vCPUs (Intel Xeon).", "pydefect, finite-size charge corrections, 15 runs: 2 to 4 s each on 4 vCPUs, summing to 36 s.", "Its runs, timed or not, include those on the perfect crystal, and the semilocal search for the defect's structures."]}}